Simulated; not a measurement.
{"guest": "P", "face": "Cu(110)", "about": "P on the face and between the atoms under it. That bears on whether it gathers at the face of a growing film of Cu, or is buried in it.", "coverage": "1 P atom in the cell, or 1.8 on each nm²", "method": "Plane-wave PAW DFT in VASP 6.6.1, with its usual datasets at 450 eV. rev-vdW-DF2 made the structures, from the proposals of the learned potential PET-MAD. RPBE, BEEF-vdW and r²SCAN+rVV10 are single points on those, with all lengths scaled to each one's own lattice. The face is an ideal one, in a small cell with no other defect, and energies are electronic unless they say otherwise. The slab is Cu54, 10.1 Å thick with its lowest 18 atoms held, in a cell of 0.55 nm² by 23.7 Å. Its k-mesh is 3×3 for structures and 7×7 for energies, which are extrapolated from a Gaussian smearing of 0.2 eV, and have a dipole correction. The slab's runs have no spin, and each state was tested for a magnet from one start in rev-vdW-DF2. Against rev-vdW-DF2's, lengths are +2.0% in RPBE, +1.6% in BEEF-vdW, -1.0% in r²SCAN+rVV10. A depth is measured from the surface that a ball of radius 4 Å traces as it rolls over the film's nuclei. An atom is on the face where that is negative, shallow down to 2.15 Å, and deep from there to 4.3 Å.", "search": "PET-MAD relaxed 91 starts of the atom, on the face and under it, and found 6 minima that leave the other atoms on their sites. DFT relaxed the lowest few of each zone, and also started in up to three shallow holes where PET-MAD has no minimum. A zone's state is the lowest that ended there. Any structure in which whole planes of the film had slid was set aside, even if lower, since these values are for the unfaulted film.", "known_errors": ["Our check against measurements, mostly quoted ones, had only lone atoms in pure metals, with no halogen and only two on a lattice site. It added the interstitials' zero-point energies. For the deepest H's energy against the enthalpy of solution in the bulk, in 14 cases (H), rev-vdW-DF2 was off by a mean 0.11 eV (24% of their mean size), and by 21% in the changes between them, which met our mark. The first figure is 42% in RPBE, 52% in BEEF-vdW and 23% in r²SCAN+rVV10. For the face's state against the deepest, beside the enthalpy of segregation, in 15 cases (C, S, Si and H), rev-vdW-DF2 was off by a mean 0.29 eV (23% of their mean size), and by 56% in the changes between them, which missed our mark. The first figure is 25% in RPBE, 25% in BEEF-vdW and 30% in r²SCAN+rVV10. Those on a lattice site were off by 0.70 eV (50%) and 0.75 eV (79%), against measurements that we had marked beforehand as weak.", "In random samples, the differences between a case's states and tops moved by a mean 0.01 eV (1% of their mean size) and at most 0.10 eV, in 174 cases, with two more k-points each way in rev-vdW-DF2. Lone atoms' formation energies then moved by a mean 0.01 eV (1% of their mean size) and at most 0.14 eV, in 171 cases. The Bader charges' grid wasn't tested.", "Our DFT code, a second code with its own datasets, differed on the energies between states and tops by a mean 0.02 eV (1% of their mean size) and at most 0.14 eV, in 122 cases, and in r²SCAN+rVV10 by a mean 0.02 eV (1% of their mean size) and at most 0.15 eV, in 122 cases. It didn't repeat the formation energies.", "On lattice sites, a larger slab moved those differences in rev-vdW-DF2 by a mean 0.11 eV (13% of their mean size) and at most 0.53 eV, in 18 cases, and the formation energies by a mean 0.09 eV (5% of their mean size) and at most 0.59 eV, in 20 cases.", "Between the atoms, a larger slab moved those differences in rev-vdW-DF2 by a mean 0.08 eV (4% of their mean size) and at most 0.37 eV, in 9 cases, and the formation energies by a mean 0.05 eV (4% of their mean size) and at most 0.20 eV, in 9 cases.", "With three times the starts, on the same potential, 1 of 119 states and 1 of 15 tops were new or over 0.05 eV lower."], "states": {"on the face": {"formation_energy_eV": {"from": "PH3 less 3/2 H2, in the gas", "rev-vdW-DF2": -1.27, "RPBE": -0.81, "BEEF-vdW": -1.0, "r²SCAN+rVV10": -1.41, "range": "0.60 eV, 53% of their mean size", "signs": "agree"}, "in_rev-vdW-DF2": {"depth_Å": -1.52, "height_over_the_clean_face's_outermost_atoms_Å": 1.01, "nearest_neighbours_Å": {"Cu": [2.34, 2.34, 2.34, 2.34, 2.34]}, "bader_charge_e": -0.4, "largest_move_of_a_film_atom_Å": 0.17, "strain_energy_of_the_film_without_its_guests_on_the_structures_mesh_eV": 0.15, "wavenumbers_cm-1": "174 240 259", "it_and_its_neighbours_Å": "P 0.00 0.00 1.01; Cu 0.00 0.00 -1.33; Cu -2.06 0.63 0.09; Cu 2.06 -0.63 0.09; Cu 1.21 1.78 0.09; Cu -1.21 -1.78 0.09"}}, "shallow": "No minimum was found that leaves the other atoms on their sites. DFT's starts there ended 5 with one of the film's atoms moved by over 1.5 Å. The lowest structure at that depth, with one of the film's atoms moved by over 1.5 Å, lies +1.66 eV from the state on the face, in rev-vdW-DF2 on the structures' mesh.", "deep": "No minimum was found that leaves the other atoms on their sites. DFT's starts there ended 3 with one of the film's atoms moved by over 1.5 Å. The lowest structure at that depth, with one of the film's atoms moved by over 1.5 Å, lies +1.62 eV from the state on the face, in rev-vdW-DF2 on the structures' mesh."}, "run_times": ["rev-vdW-DF2 single points on a crystal at several volumes in VASP (1 atoms): 406 s on 16 vCPUs (AMD EPYC).", "RPBE single points on a crystal at several volumes in VASP (1 atoms): 24 s on 16 vCPUs (AMD EPYC).", "BEEF-vdW single points on a crystal at several volumes in VASP (1 atoms): 333 s on 16 vCPUs (AMD EPYC).", "r²SCAN+rVV10 single points on a crystal at several volumes in VASP (1 atoms): 81 s on 16 vCPUs (AMD EPYC).", "a search with the learned potential PET-MAD, 3 runs (54 to 55 atoms): 49 to 244 s each on 16 vCPUs (AMD EPYC, Intel Xeon).", "rev-vdW-DF2 relaxation of a slab in VASP, with the learned potential PET-MAD choosing the steps, 12 runs (54 to 55 atoms): 456 to 3,223 s each on 16 vCPUs (AMD EPYC, Intel Xeon).", "rev-vdW-DF2 single point on a slab in VASP, with Bader's charges by critic2, 2 runs (54 to 55 atoms): 1,208 to 1,319 s each on 16 vCPUs (AMD EPYC).", "RPBE, BEEF-vdW and r²SCAN+rVV10 single points on a slab in VASP, 2 runs (54 to 55 atoms): 4,785 to 8,325 s each on 16 vCPUs (AMD EPYC).", "rev-vdW-DF2 test for spin in VASP (54 atoms): 1,312 s on 16 vCPUs (AMD EPYC).", "rev-vdW-DF2 test for spin, force constants of a guest, and single point without it in VASP (55 atoms): 2,150 s on 16 vCPUs (AMD EPYC).", "rev-vdW-DF2 relaxation of a molecule, and its single points in four functionals, in VASP, 2 runs (2 to 4 atoms): 132 to 197 s each on 16 vCPUs (AMD EPYC)."]}